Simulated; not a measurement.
{"formula": "La2O2(SeO4)", "space_group": "C2/c", "property": "effective masses", "method": {"name": "r²SCAN without spin–orbit coupling or phonons, as the bare bands' conductivity masses, averaged over each edge's carriers at 300 K", "program": "The DFT code and BoltzTraP2 26.3.1", "known_error": "We have no test on bands as narrow as its holes', whose masses depend strongly on the functional, and whose real carriers often hop as small polarons, while in our tests the electrons' masses of 12 semiconductors were 8% off HSE06's."}, "notes": ["A carrier's mass is the harmonic mean over directions.", "The distance to the next band is the least at one k-point, among the states within 0.1 eV of the edge.", "Coordinates of k are in the reciprocal axes of the conventional cell.", "The remaining notes are on the crystal's structure and ground state.", "The gap in r²SCAN is typically 20 to 30% too narrow, by our tests."], "values": {"electron_mass_mₑ": 0.76, "electron_masses_by_direction_mₑ": {"at 6° from c": 0.66, "along b": 0.76, "at 6° from the normal to the bc plane": 0.9}, "electron_density_of_states_mass_mₑ": 0.72, "effective_density_of_conduction_states_at_300_K_per_cm3": 1.5e+19, "conduction_bottom_at": "Γ", "distance_to_the_next_conduction_band_eV": 0.85, "hole_mass_mₑ": 3.6, "hole_masses_by_direction_mₑ": {"along b": 2.0, "along c": 3.1, "normal to the bc plane": 41}, "hole_density_of_states_mass_mₑ": 13, "effective_density_of_valence_states_at_300_K_per_cm3": 1.2e+21, "valence_top_at": "near k = (0.69, 0.29, −0.4)", "distance_to_the_next_valence_band_eV": 0.0}, "structure": {"cell": {"a": 14.557, "b": 4.386, "c": 8.491, "beta": 107.18}, "sites": [["La", "8f", 0.1708, 0.0065, 0.0853], ["Se", "4e", 0, 0.4542, 0.25], ["O", "8f", 0.001, 0.2301, 0.4067], ["O", "8f", 0.0985, 0.3397, 0.7982], ["O", "8f", 0.2463, 0.4811, 0.6232]], "relaxed_in": "r²SCAN", "starting_structure": "a calculated one from the Open Quantum Materials Database"}, "ground_state": {"method": "r²SCAN", "program": "dft", "energy_above_hull_meV_per_atom": 0, "magnetic_order": "none"}, "run_times": {"this_property": ["r²SCAN single point with band energies, 5 runs (18 atoms, 36 k-points): from 12 s (bands at 64 k-points) to 19 s (bands at 320 k-points) on 16 vCPUs (AMD EPYC), summing to 78 s.", "r²SCAN single point with band energies (18 atoms, 36 k-points, bands at 1 k-point): 7 s on 4 vCPUs (AMD EPYC).", "BoltzTraP2, band interpolation and Boltzmann transport (18 atoms, 5 bands, 589 irreducible k-points): 6 s on 4 vCPUs (Intel Xeon).", "Together these used 22 vCPU-minutes."]}}